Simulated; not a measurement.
{"formula": "Cu2Zn6Al", "space_group": "C2/m", "property": "relaxed structure and formation energy", "method": {"name": "r²SCAN", "program": "dft", "known_error": "On alloys and other crystals with few anions or none in our tests, it missed measured formation enthalpies by 0.05 eV per atom and volumes by 1.5% on average. Its competing phases and elements may have used any of our builds. Put on one zero, their energies agreed within 0.13 meV per atom in nine of ten, but about one magnetic run in fifty ended in another state."}, "notes": ["A learned potential took the relaxation's first steps, and DFT finished it. No distortion of lower symmetry was looked for, except any that an order of spins or orbitals brings, so the crystal may be unstable against one.", "The hull is built from a list of measured and predicted phases of these elements, in the same method. Most of those were relaxed by a learned potential and then loosely by DFT, which in a few left the potential's cell as it was.", "In our tests the cohesive energies of 22 transition metals missed by 0.4 eV per atom on average, and a compound carries its elements' errors in proportion.", "The states at the Fermi level are averaged over about 0.1 eV.", "A label such as Zn1 counts that element's sites, in the structure's order.", "The formation energy is relative to fcc Cu, hcp Zn and fcc Al.", "Our list of phases has no other structure of this formula, so none was compared."], "values": {"formation_energy_eV_per_atom": -0.045, "energy_above_hull_meV_per_atom": 53, "cohesive_energy_eV_per_atom": 2.29, "band_gap_eV": 0.0, "states_at_fermi_level_per_eV_per_atom": 0.23, "unenhanced_sommerfeld_coefficient_mJ_per_K2_per_mol_of_atoms": 0.54, "density_g_per_cm3": 7.24, "volume_Å3_per_atom": 13.93, "magnetic_order": "none", "dimensions_of_bonding": 3, "is_polar": false, "nearest_neighbours_Å": {"Cu–Al": 2.49, "Cu–Zn": 2.56, "Zn–Zn": 2.56}, "neighbours": {"Cu": "2 Al at 2.49 Å, 7 Zn at 2.56 to 2.63 Å and 2 Cu at 2.64 Å", "Zn1": "2 Cu at 2.56 Å, 9 Zn at 2.64 to 2.98 Å and 1 Al at 3.04 Å [cuboctahedron]", "Zn2": "7 Zn at 2.56 to 2.66 Å, 2 Cu at 2.60 Å and 1 Al at 2.90 Å", "Zn3": "3 Cu (2 at 2.61 and 1 at 2.63 Å) and 9 Zn at 2.64 to 2.74 Å [cuboctahedron]", "Al": "4 Cu at 2.49 Å, 2 Al at 2.64 Å and 4 Zn (2 at 2.90 and 2 at 3.04 Å)"}, "lowest_mixture_of_other_formulas": [{"formula": "CuZn7", "space_group": "P-6m2", "share_of_atoms": 0.571, "formation_energy_eV_per_atom": -0.048, "structure_is_from": "Alexandria"}, {"formula": "Cu3ZnAl4", "space_group": "R-3m", "share_of_atoms": 0.222, "formation_energy_eV_per_atom": -0.21, "structure_is_from": "our own calculations"}, {"formula": "Cu17Zn35", "space_group": "P1", "share_of_atoms": 0.206, "formation_energy_eV_per_atom": -0.115, "structure_is_from": "the Materials Project"}], "energy_above_that_mixture_meV_per_atom": 53}, "structure": {"cell": {"a": 11.552, "b": 2.639, "c": 9.005, "beta": 114.01}, "sites": [["Cu", "4i", 0.3661, 0, 0.756], ["Zn", "4i", 0.0215, 0, 0.6745], ["Zn", "4i", 0.2744, 0, 0.1309], ["Zn", "4i", 0.3288, 0, 0.4474], ["Al", "2a", 0, 0, 0]], "relaxed_in": "r²SCAN", "before_relaxation": {"source": "a calculated one from the Alexandria database", "space_group": "C2/m", "cell": {"a": 12.138, "b": 2.635, "c": 9.133, "beta": 115.1}, "sites": [["Cu", "4i", 0.367, 0, 0.7546], ["Zn", "4i", 0.0235, 0, 0.6797], ["Zn", "4i", 0.2687, 0, 0.1312], ["Zn", "4i", 0.3302, 0, 0.448], ["Al", "2a", 0, 0, 0]]}}, "notes_on_the_results": {"notes": ["No lower state came from starting with parallel spins."]}, "run_times": {"relaxation_and_ground_state": ["The learned potential PET-MAD, first guess at the structure, which DFT may not use (9 atoms): 14 s on 4 vCPUs (AMD EPYC).", "r²SCAN single point, 2 runs (9 atoms): 10 s (300 k-points, light settings) and 12 s (80 k-points, spin-polarised) on 4 vCPUs (AMD EPYC).", "r²SCAN single point, 3 runs (9 atoms): from 7 s (300 k-points, spin-polarised, light settings) to 12 s (735 k-points) on 16 vCPUs (AMD EPYC), summing to 27 s.", "r²SCAN relaxation, 2 runs (9 atoms, 6 steps): 12 s (400 k-points) and 24 s (735 k-points) on 16 vCPUs (AMD EPYC).", "r²SCAN single point with band energies (9 atoms, 400 k-points, bands at 464 k-points): 11 s on 16 vCPUs (AMD EPYC).", "Together these used 22 vCPU-minutes."]}}